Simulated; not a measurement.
{"formula": "Ba2YCu2InO7", "space_group": "P4/mmm", "property": "electric field gradients and quadrupole couplings", "method": {"name": "r²SCAN+U (U = 3 eV on Cu)", "program": "dft", "known_error": "In our tests on 74 crystals, none a known magnet or with a U, 83 quadrupole couplings lay typically 10% from the measured ones, but small ones can be far off, and in four salts with nearly degenerate d orbitals Fe's Mössbauer splittings were mostly 1.6 to 3 times too large."}, "notes": ["The gradients are for atoms at rest. Vzz is the tensor's principal value of largest size. A coupling is the size of eQVzz/h, for the isotope's tabulated quadrupole moment Q (Stone, IAEA, INDC(NDS)-0833, 2021). A site's number counts its element's sites in the structure's order.", "Spin–orbit coupling is left out, which can move the gradients at and beside In. In our tests it moved some heavy elements' by next to nothing, and Bi's in Bi₂Se₃ by over half.", "The gradients are those of the magnetic state, whose order, uneven filling of the orbitals or slight distortion can give a site a gradient or an asymmetry that the structure's symmetry forbids. Where it makes a site's atoms differ, the largest is given. An NQR line leaves out the hyperfine field of that order, which would split it.", "The remaining notes are on the crystal's structure and ground state.", "In our tests on ten oxides and oxychlorides of divalent Cu, the gap in r²SCAN with a U missed measured ones by 0.4 eV on average, and was from 1.0 too narrow to 0.4 too wide.", "r²SCAN+U can choose the wrong magnetic order, or give one to a crystal that really has none."], "caution": "The crystal's structure or ground state is in some doubt; see the notes after the results.", "values": {"sites": {"Ba": {"Vzz_1e21_V_per_m2": -6.74, "asymmetry": 0.0, "isotope": "137Ba", "quadrupole_coupling_size_MHz": 38.4, "highest_NQR_line_MHz": 19.2}, "Y": {"Vzz_1e21_V_per_m2": -2.61, "asymmetry": 0.0}, "Cu": {"Vzz_1e21_V_per_m2": -5.27, "asymmetry": 0.0, "Vzz_axis": "along c", "isotope": "63Cu", "quadrupole_coupling_size_MHz": 28.0, "highest_NQR_line_MHz": 14.0}, "In": {"Vzz_1e21_V_per_m2": -34.4, "asymmetry": 0.0, "isotope": "115In", "quadrupole_coupling_size_MHz": 641, "highest_NQR_line_MHz": 107}, "O1": {"Vzz_1e21_V_per_m2": -8.94, "asymmetry": 0.0, "isotope": "17O", "quadrupole_coupling_size_MHz": 5.54, "highest_NQR_line_MHz": 1.66}, "O2": {"Vzz_1e21_V_per_m2": 9.98, "asymmetry": 0.0, "isotope": "17O", "quadrupole_coupling_size_MHz": 6.18, "highest_NQR_line_MHz": 1.85}, "O3": {"Vzz_1e21_V_per_m2": 10.2, "asymmetry": 0.36, "isotope": "17O", "quadrupole_coupling_size_MHz": 6.31, "highest_NQR_line_MHz": 1.85}}}, "structure": {"cell": {"a": 3.823, "c": 12.619}, "sites": [["Ba", "2g", 0, 0, 0.2927], ["Y", "1a", 0, 0, 0], ["Cu", "2h", 0.5, 0.5, 0.1279], ["In", "1d", 0.5, 0.5, 0.5], ["O", "1b", 0, 0, 0.5], ["O", "2h", 0.5, 0.5, 0.3409], ["O", "4i", 0, 0.5, 0.1133]], "relaxed_in": "r²SCAN+U (U = 3 eV on Cu)", "starting_structure": "a calculated one from the Open Quantum Materials Database"}, "ground_state": {"method": "r²SCAN+U", "program": "dft", "energy_above_hull_meV_per_atom": 58, "magnetic_order": "antiferromagnetic"}, "notes_on_the_results": {"notes": ["By Löwdin's projections, Cu's d orbitals hold 9.33 electrons, and dxy + dx²−y² − (dxz + dyz)/2 − dz² is −0.53, with z along the axis of Vzz. These counts move charge from anions to cations, so they compare only between sites with like neighbours, and to about 0.03 electron. A positive imbalance makes Vzz more positive, but uneven p orbitals, which aren't counted, often outweigh it.", "The remaining notes are on the crystal's structure and ground state.", "The electrons with a U may settle in several states, and this is the lowest that a search found in this cell."]}, "run_times": {"this_property": ["r²SCAN+U single point with electric field gradients (26 atoms, 100 k-points, spin-polarised): 19 s on 16 vCPUs (AMD EPYC).", "r²SCAN+U single point (26 atoms, 100 k-points, spin-polarised): 24 s on 16 vCPUs (AMD EPYC).", "Together these used 11 vCPU-minutes."]}}